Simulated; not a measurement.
{"formula": "AgIn3As2S2", "space_group": "P-4m2", "property": "shifts of the vibrations at Γ with pressure", "method": {"name": "harmonic modes at Γ, from force constants by displacements in r²SCAN+rVV10, in cells with 1% less and more volume, with the shape and atoms relaxed", "program": "The DFT code, with our own scripts for the modes and their slopes", "known_error": "In our tests on 14 insulators without moments, half of 62 measured slopes, all under 10 cm⁻¹ per GPa, were met within 0.4, and nine in ten within 1.1."}, "notes": ["A Grüneisen parameter is −d ln ν/d ln V, and a slope is that times the frequency over the bulk modulus, both at zero pressure and 0 K.", "Under 50 cm⁻¹ neither a Grüneisen parameter nor a slope counts as a value, since a small error in the forces can change them much.", "In our tests, two codes' Grüneisen parameters differed by up to 0.15 for lines above 170 cm⁻¹, and mostly by up to 0.4 for those from 90 to 150, and none under 90 was compared. For a line near 90 cm⁻¹ that pressure softens fast, they were −5.9 and −4.4.", "Polar modes are taken at their transverse frequencies.", "The remaining notes are on the crystal's structure and ground state.", "r²SCAN+rVV10 puts Cu's and Ag's filled d levels too high, so such a compound's gap is typically 0.6 to 1.1 eV too narrow, and can close."], "values": {"highest_mode_slope_cm-1_per_GPa": 5.9, "highest_mode_gruneisen_parameter": 1.23, "least_gruneisen_parameter_of_modes_from_50_cm-1": -1.4, "modes": [{"frequency_cm-1": 32, "symmetry": "E", "allowed_in": "Raman and infrared", "gruneisen_parameter": null, "slope_cm-1_per_GPa": null, "kinetic_energy_and_motion": "Ag 69%, In 16%"}, {"frequency_cm-1": 43, "symmetry": "E", "allowed_in": "Raman and infrared", "gruneisen_parameter": null, "slope_cm-1_per_GPa": null, "kinetic_energy_and_motion": "In 68%, As 29%"}, {"frequency_cm-1": 52, "symmetry": "E", "allowed_in": "Raman and infrared", "gruneisen_parameter": -1.4, "slope_cm-1_per_GPa": -1.2, "kinetic_energy_and_motion": "In 78%"}, {"frequency_cm-1": 84, "symmetry": "B2", "allowed_in": "Raman and infrared", "gruneisen_parameter": 1.9, "slope_cm-1_per_GPa": 2.6, "kinetic_energy_and_motion": "Ag 76%"}, {"frequency_cm-1": 101, "symmetry": "A1", "allowed_in": "Raman", "gruneisen_parameter": 1.5, "slope_cm-1_per_GPa": 2.6, "kinetic_energy_and_motion": "In 71%, As 18%"}, {"frequency_cm-1": 149, "symmetry": "B2", "allowed_in": "Raman and infrared", "gruneisen_parameter": 1.3, "slope_cm-1_per_GPa": 3.1, "kinetic_energy_and_motion": "In 77%"}, {"frequency_cm-1": 204, "symmetry": "E", "allowed_in": "Raman and infrared", "gruneisen_parameter": 2.75, "slope_cm-1_per_GPa": 9.2, "kinetic_energy_and_motion": "S 83%; stretches Ag–S"}, {"frequency_cm-1": 219, "symmetry": "E", "allowed_in": "Raman and infrared", "gruneisen_parameter": 1.33, "slope_cm-1_per_GPa": 4.8, "kinetic_energy_and_motion": "As 63%, In 33%"}, {"frequency_cm-1": 219, "symmetry": "A1", "allowed_in": "Raman", "gruneisen_parameter": 1.17, "slope_cm-1_per_GPa": 4.2, "kinetic_energy_and_motion": "As 81%"}, {"frequency_cm-1": 223, "symmetry": "E", "allowed_in": "Raman and infrared", "gruneisen_parameter": 1.28, "slope_cm-1_per_GPa": 4.7, "kinetic_energy_and_motion": "As 66%, In 33%"}, {"frequency_cm-1": 231, "symmetry": "B2", "allowed_in": "Raman and infrared", "gruneisen_parameter": 1.09, "slope_cm-1_per_GPa": 4.1, "kinetic_energy_and_motion": "As 60%, In 38%"}, {"frequency_cm-1": 259, "symmetry": "B2", "allowed_in": "Raman and infrared", "gruneisen_parameter": 1.26, "slope_cm-1_per_GPa": 5.4, "kinetic_energy_and_motion": "S 76%, In 20%; stretches In–S and Ag–S"}, {"frequency_cm-1": 277, "symmetry": "E", "allowed_in": "Raman and infrared", "gruneisen_parameter": 1.79, "slope_cm-1_per_GPa": 8.2, "kinetic_energy_and_motion": "S 82%, In 16%; stretches In–S"}, {"frequency_cm-1": 292, "symmetry": "A1", "allowed_in": "Raman", "gruneisen_parameter": 1.23, "slope_cm-1_per_GPa": 5.9, "kinetic_energy_and_motion": "S 81%, In 18%; stretches In–S and Ag–S"}], "bulk_modulus_GPa": 61, "percent_change_of_axes_for_1_percent_of_volume": {"a": 0.29, "c": 0.41}}, "structure": {"cell": {"a": 4.205, "c": 11.831}, "sites": [["Ag", "1a", 0, 0, 0], ["In", "1d", 0, 0, 0.5], ["In", "2f", 0.5, 0.5, 0.2386], ["As", "2g", 0, 0.5, 0.3689], ["S", "2g", 0, 0.5, 0.8788]], "relaxed_in": "r²SCAN+rVV10", "starting_structure": "a calculated one, made by putting other elements into a structure from the Materials Project or the Crystallography Open Database and relaxing it with the learned potential PET-OMat"}, "ground_state": {"method": "r²SCAN+rVV10", "program": "dft", "energy_above_hull_meV_per_atom": 42, "magnetic_order": "none"}, "notes_on_the_results": {"notes": ["A separate calculation of its harmonic spectrum, by frozen waves, found no imaginary mode at its own wavevectors."]}, "run_times": {"this_property": ["r²SCAN+rVV10 relaxation in a fixed cell, 5 runs (8 atoms, 196 k-points): from 9 s (1 step) to 18 s (4 steps) on 16 vCPUs (AMD EPYC), summing to 63 s.", "r²SCAN+rVV10 finite-difference Γ-point phonons with their ground state, 4 runs (8 atoms): from 68 s (196 k-points) to 3.3 min (726 k-points) on 16 vCPUs (AMD EPYC), summing to 10 min.", "Together these used 3.0 vCPU-hours."]}}